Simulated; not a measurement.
{"formula": "Y4Co4In", "space_group": "C2/m", "property": "magnetic moments under pressure", "method": {"name": "r²SCAN, from cells of slightly less and more volume with the shape and atoms relaxed, at 0 K", "program": "dft", "known_error": "In our tests of r²SCAN on three strongly magnetic metals, the net moment's fall with pressure was within 12% of the measured one in two of them, but three times too small in YFe₂, and in 29 crystals whose d ln m/d ln V was 1 or more, another meta-GGA found no magnetic order in half, and typically differed by a factor of two in the rest."}, "notes": ["The remaining notes are on the crystal's structure and ground state.", "r²SCAN puts the magnetic metals Cr, Fe and Co too low in energy beside many of their compounds, so one that has been made can seem unstable, most of all where that element is among its competing phases.", "r²SCAN can give a metal moments that are too large, or that the real one lacks, and can choose the wrong order."], "structure": {"cell": {"a": 10.14, "b": 4.276, "c": 9.121, "beta": 111.47}, "sites": [["Y", "4i", 0.1096, 0, 0.3876], ["Y", "4i", 0.2463, 0, 0.8378], ["Co", "4i", 0.4137, 0, 0.3831], ["Co", "4i", 0.4605, 0, 0.1628], ["In", "2a", 0, 0, 0]], "relaxed_in": "r²SCAN", "starting_structure": "a guess, made by putting other elements into another crystal's structure, and relaxing or resizing it with learned potentials"}, "values": {"log_moment_slope_with_log_volume": 1.87, "hydrostatic_bulk_modulus_GPa": 73.5}, "ground_state": {"method": "r²SCAN", "program": "dft", "energy_above_hull_meV_per_atom": 91, "magnetic_order": "antiferromagnetic"}, "notes_on_the_results": {"notes": ["With 2% less and more volume (steps of 0.02 in ln V), and the shape and atoms relaxed, in the same magnetic order, the pressure changes by +1.53 and −1.41 GPa, which is a bulk modulus of 73.5 GPa. Each 1% of volume changes a by 0.49%, b by 0.14% and c by 0.41%, and the angles too.", "The integral of the spin density's size, which is 0.90 μB per atom, changes by −3.91% when squeezed and by +3.58% when stretched, so d ln m/d ln V is 1.87."]}, "run_times": {"this_property": ["r²SCAN relaxation in a fixed cell, 7 runs (18 atoms, 240 k-points, spin-polarised): from 46 s (1 step) to 88 s (4 steps) on 16 vCPUs (AMD EPYC), summing to 7.7 min."]}}